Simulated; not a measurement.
{"molecule": "Ni(CO)(CNMe)", "what": "The cross section and rate for the ionisation of carbonyl(methyl isocyanide)nickel by electrons, with its polarisability, in the gas", "formula": "C3H3NNiO", "ligands": {"CO": "carbonyl", "CNMe": "methyl isocyanide"}, "about": "Each species is calculated as one molecule in vacuum, in its lowest form found. Molecules are chosen to fill series, and some have never been made.", "series": ["The ions of M(CO)(CNMe), in the gas", "The ions of Ni(CO)L (L neutral), in the gas", "The ions of Ni(CO)ₙ(CNMe), in the gas"], "method": {"structure": "The lowest form found of the neutral, a singlet, from starts that the learned potential OrbMol-v2 proposed. It was relaxed in ωB97X-D3(BJ), in PySCF.", "cross_section": "The binary-encounter-Bethe (BEB) model of Kim and Rudd (Phys. Rev. A 50, 3954), a formula with no fitted constant, on the binding and kinetic energies of Hartree–Fock orbitals from PySCF 2.15.1. Those are in def2-TZVP. The level with the largest share (99%) of the orbital that ωB97X-D3(BJ)'s ion lacks is moved to ωB97M-V's vertical ionisation energy, as is any that lies above that, and the others keep Hartree–Fock's energies, which are often too deep. The rates depend strongly on those levels, so they're rougher than the peak. It's the total over all the ions that a collision gives, but leaves out excitation followed by autoionisation. Orbitals of like energies are listed together. Atoms beyond Ne have that basis uncontracted, and SBKJC core potentials, after Huo and Kim (Chem. Phys. Lett. 319, 576). Ionisation from those cores is left out.", "on_G₀W₀'s_levels": "The same sum, on ωB97X-D3(BJ)'s orbitals in that basis, with their binding energies from PySCF's G₀W₀ (density-fitted, by analytic continuation), and with no level moved. Each estimates a band of the photoelectron spectrum, without spin–orbit coupling, though beyond about 20 eV a real band often breaks up into satellites. Levels that DFT puts deeper than 40 eV only keep DFT's energies, and are marked so. A level's make-up is Löwdin's, in the free atoms' orbitals.", "dipole_and_polarisability": "ωB97M-V without its VV10 term, in PySCF, with all electrons in x2c-TZVPPall and diffuse functions. The polarisability is the electronic part alone, from the dipole in small static fields."}, "checks_against_measurements": ["On 1 measured peak cross section of a transition metal's compound, BEB on Hartree–Fock's levels is off by 0.30 Å² (2.0%), but that is too few to judge. BEB on G₀W₀'s levels is off by 9.7%.", "The rates, and the cross sections away from the peak, aren't checked.", "On 23 measured first photoelectron bands of transition metals' compounds (mostly closed shells), G₀W₀ is off by a mean of 0.25 eV (2.6%) and at most 0.7 eV, which passes the limit of 5% that was set beforehand. Their deeper levels aren't checked.", "On 16 measured polarisabilities (of hydrides, halides, three metallocenes and OsO4), ωB97M-V is off by a mean of 0.31 Å³ (3.6%), which passes the limit of 6% that was set beforehand, as do its trends. It had no case like this one, so this counts as unchecked."], "doubts": ["Some of these results are doubtful; see the notes after them."], "vertical_ionisation_energy_eV": {"ωB97M-V": 6.35, "PBE0-D3(BJ)": 6.48, "r²SCAN-D4": 7.0, "B2GP-PLYP-D3(BJ)": 7.92, "CCSD(T)": 6.9}, "Hartree–Fock_orbitals_[binding_eV,kinetic_eV,electrons]": [[7.3, 145.3, 2, "moved to the ionisation energy"], [9.4, 192.0, 4], [10.1, 225.8, 4], [13.8, 40.9, 4], [15.1, 47.0, 2], [16.6, 54.5, 4], [17.2, 60.3, 2], [18.0, 29.0, 4], [20.7, 44.2, 2], [21.2, 69.7, 2], [28.6, 43.9, 2], [35.4, 58.6, 2], [40.3, 77.7, 2], [82.8, 125.2, 6], [128.6, 66.1, 2], [308.1, 436.1, 6], [425.2, 601.7, 2], [561.3, 794.4, 2]], "BEB_cross_section_Å²": {"8 eV": 0.188, "10 eV": 0.45, "12 eV": 0.91, "15 eV": 1.66, "20 eV": 3.58, "30 eV": 7.17, "50 eV": 10.7, "70 eV": 12.0, "100 eV": 12.4, "200 eV": 10.9, "500 eV": 7.17, "1000 eV": 4.58}, "its_peak": {"eV": 97, "Å²": 12.4}, "BEB_rate_coefficient_for_Maxwellian_electrons_m³_per_s": {"kT = 2 eV": {"value": 6e-16, "with_the_methods'_highest_and_lowest_ionisation_energies": [3.1e-16, 6e-16]}, "kT = 3 eV": {"value": 3.1e-15, "with_the_methods'_highest_and_lowest_ionisation_energies": [2.1e-15, 3.1e-15]}, "kT = 5 eV": {"value": 1.5e-14, "with_the_methods'_highest_and_lowest_ionisation_energies": [1.3e-14, 1.5e-14]}, "kT = 10 eV": {"value": 7.5e-14, "with_the_methods'_highest_and_lowest_ionisation_energies": [6.9e-14, 7.5e-14]}}, "on_G₀W₀'s_levels": {"G₀W₀_levels_[binding_eV,kinetic_eV,electrons,make-up]": [[6.4, 160.9, 2, "67% Ni 3d, 29% Ni 4s"], [6.4, 227.2, 4, "99% Ni 3d"], [7.0, 188.8, 4, "82% Ni 3d"], [13.2, 40.9, 4, "42% C 2p, 41% N 2p"], [13.4, 48.7, 2, "45% C 2s, 42% C 2p"], [15.0, 55.1, 4, "67% O 2p, 29% C 2p"], [15.0, 63.0, 2, "31% C 2p, 22% C 2s"], [17.0, 29.9, 4, "51% C 2p, 23% H 1s"], [18.1, 69.5, 2, "49% O 2p, 22% C 2s"], [19.1, 44.3, 2, "32% C 2p, 23% N 2p"], [25.5, 45.8, 2, "40% C 2s, 37% N 2p"], [30.4, 59.1, 2, "50% N 2s, 25% C 2s"], [34.0, 78.8, 2, "58% O 2s"], [71.1, 125.1, 6, "100% Ni 3p", "DFT's"], [111.9, 65.9, 2, "98% Ni 3s", "DFT's"], [281.8, 435.4, 6, "99% C 1s", "DFT's"], [394.0, 601.1, 2, "99% N 1s", "DFT's"], [524.4, 793.7, 2, "100% O 1s", "DFT's"]], "BEB_cross_section_Å²": {"8 eV": 0.546, "10 eV": 1.34, "12 eV": 2.03, "15 eV": 3.18, "20 eV": 5.84, "30 eV": 10.0, "50 eV": 14.0, "70 eV": 15.3, "100 eV": 15.6, "200 eV": 13.6, "500 eV": 8.9, "1000 eV": 5.68}, "its_peak": {"eV": 92, "Å²": 15.6}, "BEB_rate_coefficient_for_Maxwellian_electrons_m³_per_s": {"kT = 2 eV": 1.4e-15, "kT = 3 eV": 6.4e-15, "kT = 5 eV": 2.7e-14, "kT = 10 eV": 1.1e-13}, "agreement": "Its first level, at 6.36 eV, is within 1% of ωB97M-V's vertical ionisation energy without its spin–orbit shift. Its peak is 26% above that on Hartree–Fock's levels, and its rate at kT = 3 eV is 109% above theirs."}, "in_ωB97M-V": {"dipole_moment_D": 6.49, "mean_polarisability_Å³": 13.4}, "atoms_in_ωB97X-D3(BJ)_Å": "Ni 0.000 0.000 0.000; C 1.118 -0.660 -1.158; O 1.865 -1.083 -1.912; C -1.093 0.772 1.279; N -1.764 1.264 2.087; C -2.584 1.869 3.079; H -3.584 2.029 2.675; H -2.151 2.826 3.371; H -2.642 1.214 3.949", "notes_on_the_results": {"doubts": ["ωB97M-V is 0.54 eV from CCSD(T) for the vertical ionisation energy, so the main value is unsure.", "CCSD(T) is unsure, since its triples move it by 0.93 eV for the vertical ionisation energy.", "The double hybrid lies 0.92 eV outside the other functionals' range for the vertical ionisation energy. Either side may be wrong, as where one determinant describes a species badly."]}, "run_times": ["ωB97X-D3(BJ) relaxations of a neutral species, with its vibrations, and its single points in four functionals and with spin–orbit coupling, and its ions at that structure, its Hartree–Fock orbitals and its dipole in small fields, in PySCF (9 atoms): 1,001 s on 4 vCPUs (AMD EPYC).", "ωB97X-D3(BJ) single points of a neutral and its cation, with the neutral's Hartree–Fock orbitals and G0W0 levels, in PySCF (9 atoms): 108 s on 4 vCPUs (Intel Xeon)."]}